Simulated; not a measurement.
{"formula": "CaHAsO4·H2O", "space_group": "Pbcn", "property": "point defect", "of": {"defect": "interstitial H"}, "method": {"name": "DD-RSH-CAM supercell at one k-point, with the atoms held where r²SCAN+rVV10 left them after a search in PBEsol, and corrected for its size", "program": "VASP 6.6.1, with our DFT code for the band gap and the permittivities, and pydefect 0.10.1 for the correction"}, "notes": ["Charges from +1 to −1 were calculated, in a supercell of 160 atoms whose images lie 10.5 Å apart. There, at one mean-value k-point, away from Γ, VASP relaxed eleven defect structures with PBEsol, and then, with r²SCAN+rVV10, the best at each charge that the defect held. A relaxation stops, often at its first step in the second functional, once it is predicted to gain under 4 meV more in the first or 8 meV in the second, and that gain is counted. One that runs out of steps may have up to 50 meV left. The size correction (after Kumagai and Oba) uses a static permittivity of 6.5 to 8.1 by axis.", "Only its likeliest places were calculated, so a lower one may have been missed. Only the nearest neighbours are listed, so longer bonds may be left out.", "In our tests on nine oxides of Zn, Cd or main-group metals, DD-RSH-CAM's gap was always wider than the measured one, by 0.7 eV on average. So this gap may be too wide, and levels may lie nearer one edge or both than is given.", "The remaining notes are on the crystal's structure and ground state.", "The gap in r²SCAN+rVV10 is typically 20 to 30% too narrow, by our tests."], "caution": "Some of these results are doubtful; see the notes after them.", "values": {"host_band_gap_eV": 9.02, "stable_charges": [1, -1], "transition_levels": [{"charges": "+1/-1", "above_valence_band_eV": 6.4, "below_conduction_band_eV": 2.61}]}, "structure": {"cell": {"a": 6.877, "b": 7.885, "c": 15.766}, "sites": [["Ca", "8d", 0.1238, 0.1844, 0.0459], ["H", "8d", 0.0841, 0.1254, 0.6498], ["H", "8d", 0.172, 0.0126, 0.2137], ["H", "8d", 0.1857, 0.236, 0.3118], ["As", "8d", 0.1258, 0.4393, 0.8875], ["O", "8d", 0.0438, 0.303, 0.577], ["O", "8d", 0.0448, 0.3677, 0.364], ["O", "8d", 0.1074, 0.0051, 0.6595], ["O", "8d", 0.2037, 0.0626, 0.465], ["O", "8d", 0.2181, 0.3533, 0.7943]], "relaxed_in": "r²SCAN+rVV10", "starting_structure": "a measured one from the Crystallography Open Database"}, "ground_state": {"method": "r²SCAN+rVV10", "program": "our DFT code", "energy_above_hull_meV_per_atom": 5, "magnetic_order": "none"}, "notes_on_the_results": {"notes": ["VASP then ran DD-RSH-CAM on five of the defect's structures and on the perfect cell, with the atoms held. Those are the states that were stable in r²SCAN or might become so, and the hybrid hasn't tested any other charge. The valence-band top is the perfect cell's highest level, moved by r²SCAN's step from its k-point to the true top, and the gap of 9.0 eV is DD-RSH-CAM's by our DFT code. DD-RSH-CAM's share of exact exchange falls from 100% at short range to 37% at long range, which is the inverse of the crystal's electronic permittivity, and is half way between at 0.3 Å.", "As the Fermi level rises through the gap, the defect's charge goes from +1 to −1. (+1/−1) lies 6.40 eV above the valence-band top and 2.61 eV below the conduction-band bottom. It takes more than one electron at once (negative U), and there the charge 0 lies 0.79 eV higher.", "Counting from the valence-band top, the study from r²SCAN+rVV10's energies, in HSE06's gap of 6.3 eV, has (+1/0) at 4.21 eV; (0/−1) at 4.26 eV. That puts (+1/0) 2.07 eV and (0/−1) 2.01 eV below HSE06's conduction-band bottom. That study's energy at a charge of 0 isn't plain r²SCAN's, whose self-interaction tends to spread a carrier. The trapped electron's energy is taken from its orbital, as calculated in the same structure without that carrier. Not all of that study's levels are settled.", "At a charge of +1, it has 1 O at 0.98 Å. At a charge of −1, it has 1 O at 0.98 Å, and one O atom has moved 1.6 Å away from it.", "At a charge of −1, DD-RSH-CAM leaves a force of 1.9 eV/Å, net of any in the perfect cell, on an atom, so that state might gain up to some tenths of an eV by relaxing. With self-interaction taken out, the study in r²SCAN traps an electron 2.07 eV from the conduction-band bottom, at a charge of 0. Methods can differ by half an eV or more on such a carrier, even on one structure.", "In r²SCAN+rVV10 the lowest state at a charge of −1 came from the proton's own structure, and lies 0.64 eV below the best from the other starting structures. From +1 to that state the H stays bonded to O, and one H–O bond lengthens from 1.00 to 1.61 Å."], "on_the_method": {"known_error": "This sort of defect wasn't checked systematically, but donors' levels deeper than 0.1 eV were 0.4 eV from measured ones on average, and anion vacancies' 0.2 eV."}}, "run_times": {"this_property": ["Our DFT code, r²SCAN DFPT permittivity and Born charges with their ground state (80 atoms, 12 k-points, further k-points of its own for the field's response): 27 s on 16 vCPUs (AMD EPYC).", "Our DFT code, RPA@r²SCAN dielectric matrix at one q-point with its ground state (80 atoms, 2 k-points, 3,566 empty bands, 100 eV screening cutoff): 5.1 min on 16 vCPUs (AMD EPYC).", "Our DFT code, DD-RSH-CAM single point (80 atoms, 8 k-points): 8.7 min on 32 vCPUs (Intel Xeon).", "Our DFT code, DD-RSH-CAM's screened stand-in single point with band energies (80 atoms, 8 k-points, bands at 1 k-point): 4.9 min on 32 vCPUs (Intel Xeon).", "Our DFT code, r²SCAN single point, 2 runs (80 atoms): 17 s (12 k-points) and 28 s (48 k-points) on 16 vCPUs (AMD EPYC).", "Our DFT code, r²SCAN single point with band energies, 3 runs (80 atoms): from 13 s (30 k-points, bands at 4 k-points) to 34 s (12 k-points, bands at 22 k-points) on 16 vCPUs (AMD EPYC), summing to 66 s.", "Our DFT code, HSE06 single point with band energies (80 atoms, 8 k-points, bands at 1 k-point): 3.0 min on 32 vCPUs (AMD EPYC).", "Our DFT code, r²SCAN DFPT Γ-point phonons, permittivity and Born charges with their ground state (80 atoms, 12 k-points, further k-points of its own for the field's response): 3.4 min on 16 vCPUs (AMD EPYC).", "pydefect, finite-size charge corrections, 26 runs: 2 to 7 s each on 4 vCPUs, summing to 68 s.", "Its runs, timed or not, include those on the perfect crystal, and the semilocal search for the defect's structures."]}}